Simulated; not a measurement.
{"formula": "Nd2MgIrO6", "space_group": "P2_1/c", "property": "magnetic ground state among collinear orders", "method": {"name": "r²SCAN", "program": "our DFT code", "known_error": "On insulators without a U in our tests, it told rightly whether a magnet has a net moment or is an antiferromagnet in 124 of 135, missed measured ordered moments by 0.4 μB on average, and gave an order to 9 of 22 that really have none. Its competing phases and elements may have used one too. Put on one zero, their energies agreed within 0.13 meV per atom in nine of ten, but about one magnetic run in fifty ended in another state."}, "notes": ["The moments are spins alone, and a site's is that within a sphere whose radius is about 0.4 of its atom's shortest bond. That holds only a third to three quarters of a 4d or 5d ion's spin.", "A label such as O1 counts that element's sites, in the structure's order.", "The values with spin–orbit coupling rest on a further run, with no atom moved and the spins started along c. All the others leave it out. That run, and the one without it on the same k-points, are VASP's in r²SCAN, since our DFT code can't add it with our PAW files that hold 4f electrons in the core. VASP's hold them there too.", "Nd is calculated as trivalent, with its 4f electrons held in the core, so their moment and levels are left out. Its PAW file is pslibrary's, regenerated with an added f projector that was set by agreement with VASP.", "The ground state's values with spin–orbit coupling are our DFT code's without it, plus the changes that VASP finds in r²SCAN, since our DFT code can't add it with our PAW files that hold 4f electrons in the core.", "The magnetic orders were compared without spin–orbit coupling, which is strong on Ir, and can change which is lowest."], "caution": "Some of these results are doubtful; see the notes after them.", "structure": {"cell": {"a": 5.465, "b": 5.721, "c": 9.516, "beta": 125.29}, "sites": [["Nd", "4e", 0.2665, 0.0611, 0.7483], ["Mg", "2a", 0, 0, 0], ["Ir", "2d", 0.5, 0, 0.5], ["O", "4e", 0.1592, 0.0251, 0.2527], ["O", "4e", 0.2504, 0.7052, 0.0511], ["O", "4e", 0.3548, 0.2088, 0.0485]], "relaxed_in": "r²SCAN", "starting_structure": "a calculated one from the Materials Project"}, "values": {"magnetic_order_without_4f_moments": "antiferromagnetic", "kind_of_order_is_decided_in_this_method": false, "net_moment_without_4f_moments_μB_per_formula_unit": 0.0, "site_moments_without_4f_moments_μB": {"Ir": [0.45, -0.45], "O1": [0.07, -0.07], "O3": [0.06, -0.06]}, "with_spin_orbit": {"sizes_of_spin_moments_without_4f_moments_μB": {"Ir": 0.27}}, "without_it_on_the_same_k_points": {"sizes_of_spin_moments_without_4f_moments_μB": {"Ir": 0.45}}, "list_of_orders": [{"order": "the ground state's order (spins opposed in all of the Ir–Ir pairs at 5.46 Å, all at 5.54 Å, none at 5.55 Å and none at 5.72 Å)", "energy_meV_per_magnetic_atom": -0.5}, {"order": "parallel spins", "energy_meV_per_magnetic_atom": 0}, {"order": "spins opposed in none of the Ir–Ir pairs at 5.46 Å, half at 5.54 Å, half at 5.55 Å and none at 5.72 Å", "energy_meV_per_magnetic_atom": 1.0}, {"order": "spins opposed in none of the Ir–Ir pairs at 5.46 Å, half at 5.54 Å, half at 5.55 Å and all at 5.72 Å", "energy_meV_per_magnetic_atom": 2.8}]}, "ground_state": {"method": "r²SCAN", "program": "our DFT code", "energy_above_hull_meV_per_atom": 0}, "notes_on_the_results": {"notes": ["By their coarse meshes of k-points, the list's energies can be several meV off.", "The magnetic order is undecided, since the lowest states are too close to rank with confidence. One of them has a net moment of 1.0 μB per formula unit, and the values are for another. Spins are opposed in all of the Ir–Ir pairs at 5.46 Å and in all at 5.54 Å. The spins form alternating (100) layers, 4.5 Å apart.", "This is the lowest state found from ten collinear starts. The list's distances and energies, per Ir, are from rougher runs with fewer k-points, on the structure relaxed from parallel spins. With the full k-points, and relaxed only where that promised a gain, this state lies 0.5 meV per Ir below parallel spins. Relaxing this order promised next to no gain, so its structure is the one to which the parallel start relaxed. The gap depends on the order: in r²SCAN and on the same k-points, another state, with a net moment of 1.0 μB per formula unit, has a gap that is 0.16 eV narrower. The list leaves out further states, from +3.0 up.", "The ground state's band edges weren't searched for again with spin–orbit coupling, so its gap with that may be too wide.", "Without a U, the gap in r²SCAN of a compound with moments on an open d shell can be several times too narrow."]}}